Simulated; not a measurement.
{"formula": "Ag2OF3", "space_group": "P-1", "property": "refractive index and optical absorption", "method": {"name": "r²SCAN+rVV10 by independent particles, moved to HSE06's gap, without excitons, local fields, phonons or spin–orbit coupling", "program": "dft", "known_error": "We have no test on magnets, and in our tests on 54 other crystals with direct gaps over 1.2 eV, it missed the refractive index measured below the gap by 3% on average."}, "notes": ["The onsets share the error of HSE06's gap. We have no test on such magnets, and in our tests on 44 magnetic insulators of 3d metals HSE06 missed the measured gap by 0.7 eV on average.", "The remaining notes are on the crystal's structure and ground state.", "Without a U, the gap in r²SCAN+rVV10 of a compound with moments on an open d shell can be several times too narrow.", "r²SCAN+rVV10 can choose the wrong magnetic order, or give one to a crystal that really has none."], "caution": "Some of these results are doubtful; see the notes after them.", "values": {"refractive_index_at_long_wavelengths": 2.43, "electronic_permittivity": 6.14, "refractive_index_at_589_nm": 3.42, "refractive_index_at_589_nm_by_polarisation": {"at 35° from b": 1.75, "at 18° from c": 2.56, "at 4° from a": 5.95}, "birefringence_at_long_wavelengths": 1.23, "birefringence_at_589_nm": 4.197, "abbe_number": null, "onset_of_direct_absorption_at_1_per_μm_eV": 1.84, "onset_above_band_gap_eV": 0.04, "onset_of_direct_absorption_at_10_per_μm_eV": 1.87, "direct_absorption_at_589_nm_per_μm": 17, "efficiency_of_an_ideal_solar_cell_0.5_μm_thick_by_direct_absorption_percent": 25.6}, "structure": {"cell": {"a": 4.157, "b": 6.611, "c": 6.631, "alpha": 110.39, "beta": 102.48, "gamma": 93.69}, "sites": [["Ag", "2i", 0.3666, 0.1317, 0.1747], ["Ag", "2i", 0.0621, 0.4214, 0.756], ["O", "2i", 0.3991, 0.9836, 0.5505], ["F", "2i", 0.0436, 0.1686, 0.8743], ["F", "2i", 0.4336, 0.5607, 0.2346], ["F", "2i", 0.0761, 0.7016, 0.6779]], "relaxed_in": "r²SCAN+rVV10", "starting_structure": "a calculated one from the Alexandria database"}, "ground_state": {"method": "r²SCAN+rVV10", "program": "dft", "energy_above_hull_meV_per_atom": 43, "magnetic_order": "antiferromagnetic"}, "notes_on_the_results": {"notes": ["Every transition is moved up by 1.43 eV, which makes the least direct gap 1.84 eV, as in HSE06. The band gap in HSE06 is 1.80 eV, and without phonons nothing is absorbed between the two.", "The transition across r²SCAN+rVV10's least direct gap is weak: its Kane energy 2|p|²/m is 0.04 eV, as a mean over polarisations. The first transition at that point whose mean Kane energy is 1 eV or more lies 0.49 eV higher. But absorption is strong just above that gap, so the transition across the least direct gap doesn't describe the edge.", "The polarisations' onsets lie close together: their spread, from where one reaches 1 per μm to where all do, is 0.07 eV.", "Up to 9 eV, the mean ε₂, smoothed, has peaks of 15 at 2.3 eV, 7.3 at 3.2 eV and 1.5 at 5.9 eV.", "Light of 589 nm lies above the direct gap, so the index there is the real part of a complex one, which we haven't tested and which can change fast with the wavelength. The mean index doesn't rise from 656 nm to 486, where it is 3.49 and 2.45, so it has no Abbe number.", "The mean indices, the absorption, its onsets and the efficiency are from n and k averaged over the three principal polarisations, whose permittivities are the eigenvalues of the complex tensor. The electronic permittivity is the mean of those eigenvalues in the static limit, and so needn't be the mean index squared. At 589 nm the three polarisations have indices of 1.82, 2.51 and 5.94, and coefficients 4πk/λ of 13, 17 and 20 per μm. The principal polarisations aren't all linear here, so their indices differ from those of linear ones, which give the birefringence. Where the polarisations differ much, a real film or powder can be far from their mean, depending on its grains' size and orientation.", "Sunlight (AM1.5G) offers 19.7 mA/cm² above the band gap of 1.80 eV, of which a film 500 nm thick on a mirror, with no reflection at its front, absorbs 18.5. With only the radiative loss of a perfect absorber with that gap, a film's efficiency would be 25.6%. That is as uncertain as the absorption near the edge.", "The shift exceeds the gap that it corrects, so the strength of the absorption near the edge is uncertain. Where that absorption is strong, the index is uncertain too, even at long wavelengths. In a magnet one shift for all transitions is crude, and those within an ion's own shell, which colour many such crystals, are missing. Local fields, which are strong in a molecule or a molecular ion, would lower the index most along its bonds, and can halve the birefringence.", "The remaining notes are on the crystal's structure and ground state.", "The crystal's relaxation moved far from the starting structure.", "The crystal's strongest bonds, judged by their lengths, formed layers before its relaxation, and now form a three-dimensional network."]}, "run_times": {"this_property": ["HSE06 single point with band energies (24 atoms, 3×3×3 k-mesh, bands at 11 k-points, spin-polarised): 2.4 min on 16 vCPUs (AMD EPYC).", "r²SCAN+rVV10 single point with independent-particle optics, 2 runs (24 atoms, 294 k-points, spin-polarised): 2.1 min (1 k-point for the optics, 28 empty bands) and 60 min (72 empty bands) on 16 vCPUs (AMD EPYC).", "Together these used 17 vCPU-hours."]}}